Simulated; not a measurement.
{"formula": "Ba2ScSbO6", "space_group": "Fm-3m", "property": "Bader charges", "method": {"name": "r²SCAN, with Bader's analysis of the density", "program": "our DFT code", "known_error": "In our tests on over 100 crystals, our DFT code's and VASP's mean charges of an element differed by 0.01 e in the median, and by about 0.3 e at most, in perchlorates, where our DFT code's match a calculation with all the electrons."}, "notes": ["A Bader charge is not an oxidation state: in a salt it's usually smaller, and in an alloy it also counts how the atoms share the space.", "Our own script averages the atoms' charges, and gives any maximum of the density on a bond between two like atoms of a non-metal or metalloid to those atoms.", "The values leave out spin–orbit coupling.", "The remaining notes are on the crystal's structure and ground state.", "The gap in r²SCAN is typically 20 to 30% too narrow, by our tests."], "structure": {"cell": {"a": 8.222}, "sites": [["Ba", "8c", 0.25, 0.25, 0.25], ["Sc", "4a", 0, 0, 0], ["Sb", "4b", 0.5, 0.5, 0.5], ["O", "24e", 0.257, 0, 0]], "relaxed_in": "r²SCAN", "starting_structure": "a calculated one from the Materials Cloud three-dimensional crystals database, as copied in the data set Massive Atomic Diversity"}, "values": {"mean_charges_e": {"Ba": 1.58, "Sc": 2.11, "Sb": 3.04, "O": -1.38}, "mean_basin_volumes_Å3": {"Ba": 21.5, "Sc": 8.3, "Sb": 8.7, "O": 13.2}}, "ground_state": {"method": "r²SCAN", "program": "our DFT code", "energy_above_hull_meV_per_atom": 0, "magnetic_order": "none"}, "run_times": {"this_property": ["Our DFT code, r²SCAN single point with Bader charges (10 atoms, 7×7×7 k-mesh): 6 s on 4 vCPUs (AMD EPYC)."]}}